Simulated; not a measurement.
{"step": "Rh(acac)3* + H* → Rh(acac)2* + Hacac*", "abbreviations": {"Hacac": "acetylacetone (enol), C5H8O2", "acac": "acetylacetonate, C5H7O2"}, "face": "Rh(211)", "about": "Part of a network of reactions for the thermal atomic layer deposition of Rh on itself. The slab was cut from the crystal at rev-vdW-DF2's lattice (a = 3.811 Å), and is 8.4 Å thick, with its lowest 50% of atoms held. It has (111) terraces three atoms wide, between (100) steps. In rev-vdW-DF2's tests of this slab with Cl, CO and an adatom, a finer k-mesh than the energies' moved an energy of adsorption by up to 0.02 eV (1.3%), a wider cell (where the site was the same) by 0.006 eV (0.4%), and more held layers by 0.03 eV (1.7%), where the percentages are of those energies' mean size. The clean slab has no moment in rev-vdW-DF2, but r²SCAN+rVV10 has a magnetic state that is 2 meV an atom lower, which isn't used.", "method": "Plane-wave PAW DFT in our DFT code. rev-vdW-DF2 made the structures and vibrations, from starts that learned potentials proposed, and r²SCAN+rVV10, optB88-vdW and RPBE are single points on those structures. optB88-vdW is close kin to rev-vdW-DF2, so their agreement shows little, and RPBE has no dispersion, so it binds large fragments too weakly. A star marks what is adsorbed. Each fragment is alone in its cell on a clean face, where a film that grows is crowded and rough. Energies are electronic, with no zero-point energy unless they say so. The slab is Rh120, with its lowest 60 atoms held, in a cell of 1.78 nm² by 30 Å, with a dipole correction. Its k-mesh is 2×2 shifted for structures and 2×2 shifted for energies, which are extrapolated from a Gaussian smearing of 0.2 eV. Each energy had a search for lower electronic states. rev-vdW-DF2's also tested for a magnet, and the other methods have spin only where it found one. Wavenumbers are with the slab held still, so by the reduced mass the stretch of a bond to one of its atoms is too low, by up to about half where that atom is much the lighter. Reactants and products are each at their lowest found, and apart, from runs that aren't among those timed here. For a metal complex that any cycle doses, a whole silane, H2, O2, O3 and N2O, that is only among the forms in which it lands from the gas. Atoms count as bonded within 1.22 times the sum of their covalent radii plus 0.1 Å, and hollows of different stacking aren't told apart.", "search": "The learned potential PET-MAD began 64 scans, and refined the lowest. Another learned potential climbed from 32 copies of the lowest tops. DFT tried 3 of the lowest paths, and a lower one may exist. Moves between sites and conformers are taken to be faster than the step. One calculator jumped between all these structures, which is the likely cause of any warning on its trajectory's energy.", "known_errors": ["Against 15 barriers of small molecules on Ru, Rh, Ir and NiAl, derived from measurements (three are those of functionals that match molecular beams, one of them RPBE), the mean absolute error was 0.41 eV (46% of the mean size) in rev-vdW-DF2, 0.50 (55%) in r²SCAN+rVV10, 0.35 (39%) in optB88-vdW and 0.16 (18%) in RPBE. On average rev-vdW-DF2 put the 7 from the gas 0.56 eV (77%) too low, the 5 splittings on the surface 0.29 eV (31%) too low and the 3 recombinations 0.28 eV (22%) too high. In rev-vdW-DF2, 29 differences between them of over 0.2 eV (0.87 on average) were 58% off, and 86% had the right sign. So rev-vdW-DF2 missed our pass mark (0.2 eV and 25%, with differences under 50% off and 85% right in sign). RPBE met it. Trends between faces are barely tested. No measured case had a halogen, a precursor or a large ligand, or was on Mo or a silicide.", "In all 26 whole reactions that were checked against tabulated enthalpies (of metal halides, carbonyls and RuO₄), all four methods put the way from the gaseous precursor to the film too far uphill, by a mean 1.6 to 1.9 eV a molecule (47% to 57% of the mean size). Their spread doesn't show this error, and how it's shared among the steps is unknown.", "A random 162 steps were searched again on PET-MAD alone, about three times as hard and from another seed. In rev-vdW-DF2 its top was over 0.1 eV lower (about 14% of a typical barrier) in 24, and that much higher in 11. Only 10 of the lower ones were converged saddles that lead to the products, and those were at most 0.5 eV lower.", "As a test of the program alone, VASP made r²SCAN+rVV10 single points on the same structures for 1099 steps of smaller fragments without spin. Its barriers differed from our DFT code's by a mean 0.004 eV (0.6% of their mean size), and by at most 0.03."], "outcome": "The top is a saddle that was converged on DFT's forces, with a negative curvature along its mode. DFT relaxations from its two sides gave the structures before and after it. Those could stop at 0.05 eV/Å, so either may be a shelf and no true minimum. It's the highest point of a path of several stages, not all of which DFT followed.", "top_above_the_reactants_eV": {"r²SCAN+rVV10": 1.63, "optB88-vdW": 1.59, "RPBE": 2.12}, "reaction_energy_eV": {"rev-vdW-DF2": -2.14, "r²SCAN+rVV10": -2.31, "optB88-vdW": -1.9, "RPBE": -1.15, "range": "1.16 eV, 62% of their mean size (0.41 eV without RPBE)", "signs": "agree"}, "rates": {"about": "By transition-state theory, at kT/h over the highest in free energy of the top and the two sides, with no tunnelling, diffusion or count of equivalent paths. Where two fragments meet, a constant is per site, and is to be multiplied by both coverages. The adsorbate's atoms vibrate harmonically on a rigid slab, with imaginary modes and those under 50 cm⁻¹ raised to that, which understates the entropy of what is loosely bound.", "°C": [200, 300, 400], "forward": {"rev-vdW-DF2_zero_point_change_to_the_top_eV": -0.16, "rev-vdW-DF2_prefactor_over_the_top_at_300_°C_per_s": "3.1e+12", "log10_rate_constant_per_s": {"rev-vdW-DF2": [-2.1, 0.5, 2.4], "r²SCAN+rVV10": [-3.2, -0.4, 1.6], "optB88-vdW": [-2.8, 0.0, 1.9], "RPBE": [-8.5, -4.8, -2.1], "range": [6.4, 5.3, 4.5], "range_without_RPBE": [1.1, 0.9, 0.8]}}, "backward": {"rev-vdW-DF2_zero_point_change_to_the_top_eV": -0.15, "rev-vdW-DF2_prefactor_over_the_top_at_300_°C_per_s": "1.9e+12", "log10_rate_constant_per_s": {"rev-vdW-DF2": [-25.2, -18.6, -14.0], "r²SCAN+rVV10": [-28.1, -21.0, -16.1], "optB88-vdW": [-23.2, -17.0, -12.7], "RPBE": [-21.0, -15.2, -11.1], "range": [7.1, 5.8, 5.0], "range_without_RPBE": [4.9, 4.0, 3.4]}}}, "in_rev-vdW-DF2": {"apart": {"Rh(acac)3*": "C to 1 Rh (×3); O to 1 Rh", "H*": "H to 2 Rh", "Rh(acac)2*": "Rh to 5 Rh; C to 1 Rh (×4); O to 1 Rh (×2)", "Hacac*": "C to 1 Rh (×3); O to 1 Rh"}, "along_the_path": {"before": {"eV_against_the_top_on_the_structures_mesh": -0.54, "parting_Rh1–O43_Å": 2.05, "forming_O35–H44_Å": 3.88, "bonded": "C to 1 Rh (×5); O to 1 Rh (×3); H to 3 Rh"}, "top": {"eV_against_the_top_on_the_structures_mesh": 0.0, "parting_Rh1–O43_Å": 2.15, "bonded": "C to 1 Rh (×5); O to 1 Rh (×3); H to 1 Rh"}, "after": {"eV_against_the_top_on_the_structures_mesh": -0.62, "parting_Rh1–O43_Å": 2.09, "forming_O35–H44_Å": 1.02, "bonded": "C to 1 Rh (×5); O to 1 Rh (×3)"}}, "at_the_top": {"bonds_to_the_slab_Å": {"C20–Rh(s)": [2.19], "O21–Rh(s)": [2.16], "C22–Rh(s)": [2.15], "C24–Rh(s)": [2.17], "O29–Rh(s)": [2.12], "C34–Rh(s)": [2.27], "O35–Rh(s)": [2.01], "C36–Rh(s)": [2.2], "H44–Rh(s)": [1.88]}, "own_bonds_Å": {"C2–C6": 1.51, "Rh1–O7": 1.99, "C6–O7": 1.28, "C6–C8": 1.4, "C8–C10": 1.4, "C10–C11": 1.51, "Rh1–O15": 1.99, "C10–O15": 1.28, "C16–C20": 1.51, "Rh1–O21": 2.07, "C20–O21": 1.38, "C20–C22": 1.44, "C22–C24": 1.46, "C24–C25": 1.5, "Rh1–O29": 2.25, "C24–O29": 1.34, "C30–C34": 1.51, "C34–O35": 1.32, "C34–C36": 1.45, "C36–C38": 1.41, "C38–C39": 1.48, "Rh1–O43": 2.15, "C38–O43": 1.34}, "bader_charge_e": -0.63, "bader_charges_e": {"Rh1": 1.08, "C2": 0.02, "C6": 0.73, "O7": -1.07, "C8": -0.05, "C10": 0.73, "C11": 0.02, "O15": -1.06, "C16": 0.03, "C20": 0.49, "O21": -1.0, "C22": -0.08, "C24": 0.55, "C25": 0.03, "O29": -0.98, "C30": 0.03, "C34": 0.62, "O35": -1.02, "C36": -0.09, "C38": 0.63, "C39": 0.01, "O43": -1.07}, "work_function_eV": {"clean": 5.14, "with_it": 3.87}, "d_band_centre_of_the_bonded_atoms_when_clean_eV": -1.69, "moment_of_the_cell_μB": 0.85, "largest_move_of_a_slab_atom_Å": 0.15, "wavenumbers_cm-1": "1143i 40 47 54 56 67 73 77 86 91 93 99 118 135 151 158 166 173 177 186 192 198 199 203 225 239 239 249 252 269 280 302 307 310 323 339 366 371 399 404 415 430 456 465 472 509 524 531 560 562 612 626 630 649 674 677 769 782 804 828 846 857 871 931 933 937 944 957 984 986 986 992 999 1003 1011 1015 1016 1018 1084 1125 1180 1185 1212 1235 1261 1262 1265 1277 1311 1337 1337 1346 1348 1350 1360 1389 1394 1402 1407 1410 1414 1419 1421 1423 1424 1425 1428 1447 1450 1510 1521 2493 2894 2906 2913 2951 2953 2954 2986 2991 2996 3000 3004 3006 3029 3035 3043 3046 3051 3051 3056 3112"}}, "notes": ["Rh(acac)3* is taken as it lands from the gas, with no full bond from its Rh to the slab. A form with one may be much lower, and may be the one in which it lands on another face.", "Whatever has over nine atoms other than H is in a wider cell than the rest. Each energy is taken against its own cell's clean slab."], "doubts": ["Some of these results are doubtful; see the notes after them."], "notes_on_the_results": {"doubts": ["The top has a moment, but r²SCAN+rVV10 would make the whole slab a magnet. So that method ran without spin, and its energy includes rev-vdW-DF2's change with spin, of -0.08 eV."]}, "run_times": ["a search for a fragment's poses with the learned potential PET-MAD (163 atoms): 2,488 s on 16 vCPUs (AMD EPYC).", "a search for a step's saddles with the learned potential PET-MAD (164 atoms): 9,111 s on 16 vCPUs (Intel Xeon).", "rev-vdW-DF2 search for a saddle and its ends in our DFT code, with the learned potential PET-MAD choosing the steps (164 atoms): 11,752 s on 16 vCPUs (AMD EPYC).", "rev-vdW-DF2 relaxation of a slab in our DFT code (120 atoms): 124 s on 16 vCPUs (AMD EPYC).", "rev-vdW-DF2 single point on a slab in our DFT code, with a search for lower electronic states, 4 runs (120 to 164 atoms): 100 to 1,437 s each on 16 vCPUs (AMD EPYC, Intel Xeon).", "r²SCAN+rVV10 single point on a slab in our DFT code, with a search for lower electronic states, 2 runs (120 to 164 atoms): 256 to 399 s each on 16 vCPUs (AMD EPYC).", "optB88-vdW single point on a slab in our DFT code, with a search for lower electronic states, 2 runs (120 to 164 atoms): 78 to 424 s each on 16 vCPUs (AMD EPYC).", "RPBE single point on a slab in our DFT code, with a search for lower electronic states, 2 runs (120 to 164 atoms): 68 to 790 s each on 16 vCPUs (AMD EPYC, Intel Xeon).", "searches for saddles and their ends with a learned potential, and not DFT (164 atoms): 41 s on one shared H100.", "rev-vdW-DF2 force constants of an adsorbate by finite differences in our DFT code, 8 runs (164 atoms): 2,748 to 15,433 s each on 16 vCPUs (AMD EPYC, Intel Xeon)."]}